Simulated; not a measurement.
{"formula": "MnB", "space_group": "Pnma", "property": "relaxed structure and formation energy", "method": {"name": "r²SCAN", "program": "dft", "known_error": "On magnetic metals in our tests, it missed measured formation enthalpies by 0.08 eV per atom and volumes by 2% on average."}, "notes": ["A learned potential took the relaxation's first steps, and DFT finished it. No distortion of lower symmetry was looked for, except any that an order of spins or orbitals brings, so the crystal may be unstable against one.", "The hull is built from a list of measured and predicted phases of these elements, in the same method. Most of those were relaxed by a learned potential and then loosely by DFT, which in a few left the potential's cell as it was.", "In our tests the cohesive energies of 22 transition metals missed by 0.4 eV per atom on average, and a compound carries its elements' errors in proportion.", "The states at the Fermi level are averaged over about 0.1 eV.", "The formation energy is relative to antiferromagnetic δ-Mn (lower in r²SCAN than its usual form) and α-rhombohedral B.", "r²SCAN can give a metal moments that are too large, or that the real one lacks, and can choose the wrong order."], "values": {"formation_energy_eV_per_atom": -0.468, "energy_above_hull_meV_per_atom": 0, "cohesive_energy_eV_per_atom": 5.18, "band_gap_eV": 0.0, "states_at_fermi_level_per_eV_per_atom": 0.19, "unenhanced_sommerfeld_coefficient_mJ_per_K2_per_mol_of_atoms": 0.45, "density_g_per_cm3": 6.56, "volume_Å3_per_atom": 8.32, "magnetic_order": "ferromagnetic", "kind_of_order_is_decided_in_this_method": true, "net_moment_μB_per_formula_unit": 2.08, "dimensions_of_bonding": 3, "is_polar": false, "nearest_neighbours_Å": {"B–B": 1.8, "Mn–B": 2.16}, "neighbours": {"Mn": "7 B at 2.16 to 2.22 Å and 10 Mn at 2.62 to 2.96 Å", "B": "2 B at 1.80 Å (111° apart) and 7 Mn at 2.16 to 2.22 Å"}, "lowest_mixture_of_other_formulas": [{"formula": "Mn5B6", "space_group": "Cmmm", "share_of_atoms": 0.733, "formation_energy_eV_per_atom": -0.416, "structure_is_by_analogy": true}, {"formula": "Mn5B3", "space_group": "I4/mcm", "share_of_atoms": 0.267, "formation_energy_eV_per_atom": -0.309, "structure_is_by_analogy": true}], "energy_above_that_mixture_meV_per_atom": -81}, "measured": ["Measured at 300 K: a = 5.563 Å, b = 2.977 Å and c = 4.147 Å (Bocarsly et al., Chemistry of Materials, 2019; COD 4003013). The relaxed volume is 3.1% smaller. In the measured cell, the relaxed fractional coordinates put every atom within 0.02 Å of its measured place.", "The measured magnetic order is ferromagnetic, at 5 K, by magnetometry, on a polycrystal (Ma et al., Scientific Reports, 2017).", "The measured net moment is 1.84 μB per formula unit, at 10 K, by vibrating-sample magnetometry, on a single crystal (Kalyon et al., APL Materials, 2023).", "The measured Curie temperature is 574 K, by differential scanning calorimetry, on a powder (Kalyon et al., APL Materials, 2023).", "The measured Weiss temperature is 579 K, from the paramagnetic susceptibility, on a polycrystal (Fries, thesis, 2017).", "The measured hardness is 15.7 GPa, a Vickers hardness, under 4.9 N, by micro-indentation, on a polycrystal (Ma et al., Scientific Reports, 2017).", "A real order can be non-collinear, or repeat over a longer distance than any of the few arrangements that are calculated.", "A measured moment includes the orbital part, which a calculation without spin–orbit coupling leaves out.", "Measured: Sommerfeld coefficient 2.74 mJ/(K²·mol of atoms).", "Measured: band gap 0 eV (a metal, no gap).", "Measured: density 6.45 g/cm³ (orthorhombic).", "Measured: density 6.45 g/cm³ (orthorhombic, 298 K).", "Measured: density 6.2 g/cm³ (288 K).", "Measured: formation enthalpy -75.3 kJ/mol (orthorhombic, 298.15 K).", "Measured: formation enthalpy -75.31 kJ/mol, or -0.3903 eV/atom (298 K).", "Measured: formation enthalpy -75.31 kJ/mol (298 K).", "Measured: net moment 0.92 μB/atom (at 10 K, by vibrating-sample magnetometry, on a single crystal).", "Measured: saturation moment per atom 0.96 μB (0 K).", "Measured: saturation moment per atom 0.96 μB (extrapolated to 0 K).", "Measured: volume 8.59 Å³/atom (300 K, diffraction).", "Measured: volume 8.58 Å³/atom (diffraction)."], "structure": {"cell": {"a": 5.485, "b": 2.956, "c": 4.106}, "sites": [["Mn", "4c", 0.1749, 0.25, 0.1223], ["B", "4c", 0.0339, 0.25, 0.6162]], "relaxed_in": "r²SCAN", "before_relaxation": {"source": "a measured one from the Crystallography Open Database", "space_group": "Pnma", "cell": {"a": 5.563, "b": 2.977, "c": 4.147}, "sites": [["Mn", "4c", 0.1759, 0.25, 0.1208], ["B", "4c", 0.0341, 0.25, 0.6128]]}}, "notes_on_the_results": {"notes": ["Another structure of this formula, one built by analogy with a form of CrB, in space group Cmcm, lies 11 meV per atom above the crystal.", "The relaxed crystal is itself among the listed phases, one from the Materials Project, and the Materials Project or the COD lists a sample in its space group.", "Its electrons could fill whole bands, but these overlap the next by at least 0.91 eV."]}, "run_times": {"relaxation_and_ground_state": ["r²SCAN single point, 12 runs (8 atoms): from 9 s (630 k-points, light settings) to 87 s (600 k-points, spin-polarised, light settings) on 4 vCPUs, summing to 9.3 min.", "r²SCAN single point, 14 runs (spin-polarised): from 9 s (8 atoms, 600 k-points, light settings) to 58 s (16 atoms, 630 k-points) on 16 vCPUs, summing to 5.8 min.", "r²SCAN relaxation, 3 runs (spin-polarised): from 29 s (8 atoms, 540 k-points, 6 steps) to 1.9 min (16 atoms, 280 k-points, 7 steps) on 16 vCPUs, summing to 4.0 min.", "r²SCAN single point with band energies (8 atoms, 1,296 k-points, bands at 510 k-points, spin-polarised): 18 s on 16 vCPUs (Intel Xeon).", "Together these used 3.3 vCPU-hours."]}}